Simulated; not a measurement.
{"formula": "Sc2O3", "space_group": "Ia-3", "property": "relaxed structure and ground state", "method": {"name": "PBE", "program": "VASP 6.6.1", "in_general": "The crystal is relaxed with density functional theory in VASP, a plane-wave PAW code, using PBE, a GGA functional, with spin. DFT starts from a learned potential's guess (PET-MAD or PET-OMat) where that lies near the starting structure, and from the starting structure too where the guess goes far. A few collinear magnetic orders are tried wherever a moment survives, and the relaxation keeps the starting symmetry unless such an order lowers it. All this is at 0 K, for perfectly ordered crystals, without zero-point energy, spin–orbit coupling, a Hubbard U or long-range dispersion forces. VASP gives the energies, forces and stresses, and our own optimiser moves the atoms and the cell, with the stress corrected for the finite cutoff."}, "values": {"volume_Å3_per_atom": 12.1, "density_g_per_cm3": 3.78, "formation_energy_eV_per_atom": -3.551, "band_gap_eV": 3.87, "least_direct_gap_eV": 3.87, "magnetic_order": "none"}, "structure": {"cell": {"a": 9.893}, "sites": [["Sc", "8a", 0, 0, 0], ["Sc", "24d", 0.2861, 0, 0.25], ["O", "48e", 0.0955, 0.1415, 0.6312]], "relaxed_in": "PBE", "starting_structure": "a measured one from the Crystallography Open Database", "before_relaxation": {"space_group": "Ia-3", "cell": {"a": 9.835}, "sites": [["Sc", "8a", 0, 0, 0], ["Sc", "24d", 0.2849, 0, 0.25], ["O", "48e", 0.0954, 0.1412, 0.6313]]}}, "measured": ["Measured at an unlisted temperature: a = 9.835 Å (Crystal Growth & Design, 2010; COD 4501808). The relaxed volume is 1.8% larger. In the measured cell, the relaxed fractional coordinates put every atom within 0.02 Å of its measured place."], "notes_on_the_results": {"notes": ["Relaxed Sc₂O₃: space group Ia-3, 40 atoms in the primitive cell, 12.10 Å³ per atom, 3.78 g/cm³", "Neighbours: Sc1 has 6 O at 2.13 Å [ScO₆ octahedron, angles 81 to 99°]. Sc2 has 6 O (2 at 2.10, 2 at 2.13 and 2 at 2.17 Å). O has 4 Sc (1 at 2.10, 2 at 2.13 and 1 at 2.17 Å). The shortest Sc–Sc distance is 3.25 Å.", "Formation energy: −3.551 eV per atom, from hcp Sc (space group P6_3/mmc) and O₂ molecules.", "Magnetism: no moments survive from a start with parallel spins.", "Band gap (PBE): 3.87 eV, direct, at Γ."]}, "run_times": {"this_calculation": ["The learned potential PET-MAD, first guess at the structure, which DFT may not use (40 atoms): 12 s on 4 vCPUs (AMD EPYC).", "VASP, PBE single point, 2 runs (40 atoms): 3.2 min (3×3×3 k-mesh, spin-polarised, light settings) and 3.7 min (4×4×4 k-mesh) on 32 vCPUs (AMD EPYC).", "The learned potential PET-OMat, finite-difference Hessian to precondition DFT's relaxation (40 atoms): 13 s on 4 vCPUs (AMD EPYC).", "VASP, PBE relaxation (40 atoms, 3×3×3 k-mesh, 3 steps): 4.8 min on 32 vCPUs (AMD EPYC).", "VASP, PBE single point with band energies (40 atoms, 3×3×3 k-mesh, bands at 27 k-points): 6.5 min on 32 vCPUs (Intel Xeon).", "Together these used 9.7 vCPU-hours."]}}